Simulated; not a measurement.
{"formula": "TaNbPd6", "space_group": "Pmm2", "property": "relaxed structure and formation energy", "method": {"name": "r²SCAN", "program": "dft", "known_error": "On alloys and other crystals with few anions or none in our tests, it missed measured formation enthalpies by 0.05 eV per atom and volumes by 1.5% on average. Its competing phases and elements may have used any of our builds. Put on one zero, their energies agreed within 0.13 meV per atom in nine of ten, but about one magnetic run in fifty ended in another state."}, "notes": ["A learned potential took the relaxation's first steps, and DFT finished it. No distortion of lower symmetry was looked for, except any that an order of spins or orbitals brings, so the crystal may be unstable against one.", "The values with spin–orbit coupling rest on a further run, with no atom moved. All the others leave it out.", "The hull is built from a list of measured and predicted phases of these elements, in the same method. Most of those were relaxed by a learned potential and then loosely by DFT, which in a few left the potential's cell as it was.", "In our tests the cohesive energies of 22 transition metals missed by 0.4 eV per atom on average, and a compound carries its elements' errors in proportion.", "The states at the Fermi level are averaged over about 0.1 eV.", "A label such as Pd1 counts that element's sites, in the structure's order.", "The formation energy is relative to bcc Ta, bcc Nb and fcc Pd (ferromagnetic in r²SCAN, unlike the real metal; the moments lower that metal by about 10 meV per Pd atom).", "Our list of phases has no other structure of this formula, so none was compared."], "values": {"formation_energy_eV_per_atom": -0.455, "energy_above_hull_meV_per_atom": 6, "cohesive_energy_eV_per_atom": 5.33, "band_gap_eV": 0.0, "states_at_fermi_level_per_eV_per_atom": 0.51, "unenhanced_sommerfeld_coefficient_mJ_per_K2_per_mol_of_atoms": 1.2, "density_g_per_cm3": 12.41, "volume_Å3_per_atom": 15.25, "magnetic_order": "none", "formation_energy_with_spin_orbit_eV_per_atom": -0.455, "band_gap_with_spin_orbit_eV": 0.0, "states_at_fermi_level_with_spin_orbit_per_eV_per_atom": 0.51, "dimensions_of_bonding": 3, "is_polar": true, "nearest_neighbours_Å": {"Pd–Pd": 2.74, "Ta–Pd": 2.74, "Nb–Pd": 2.75}, "neighbours": {"Ta": "12 Pd at 2.74 to 2.83 Å [anticuboctahedron]", "Nb": "12 Pd at 2.75 to 2.83 Å [anticuboctahedron]", "Pd1": "2 Ta at 2.75 Å, 2 Nb at 2.75 Å and 8 Pd (2 at 2.78, 4 at 2.80 and 2 at 2.81 Å) [anticuboctahedron]", "Pd2": "2 Ta at 2.74 Å, 2 Nb at 2.75 Å and 8 Pd (2 at 2.77, 4 at 2.80 and 2 at 2.82 Å) [anticuboctahedron]", "Pd3": "8 Pd at 2.74 to 2.81 Å, 2 Ta at 2.76 and 2.83 Å and 2 Nb at 2.81 Å [anticuboctahedron]", "Pd4": "8 Pd at 2.74 to 2.82 Å, 2 Nb at 2.76 and 2.83 Å and 2 Ta at 2.81 Å [anticuboctahedron]"}, "shortest_distances_of_other_pairs_Å": {"Ta–Nb": 3.88}, "lowest_mixture_of_other_formulas": [{"formula": "NbPd3", "space_group": "Pmmn", "share_of_atoms": 0.5, "formation_energy_eV_per_atom": -0.442, "structure_is_from": "the Materials Project"}, {"formula": "TaPd3", "space_group": "I4/mmm", "share_of_atoms": 0.5, "formation_energy_eV_per_atom": -0.481, "structure_is_from": "the Materials Project"}], "energy_above_that_mixture_meV_per_atom": 6}, "structure": {"cell": {"a": 4.566, "b": 5.492, "c": 4.867}, "sites": [["Ta", "1a", 0, 0, 0], ["Nb", "1d", 0.5, 0.5, 0.3101], ["Pd", "1b", 0, 0.5, 0.9959], ["Pd", "1c", 0.5, 0, 0.3129], ["Pd", "2g", 0, 0.2494, 0.4917], ["Pd", "2h", 0.5, 0.2497, 0.8182]], "relaxed_in": "r²SCAN", "before_relaxation": {"source": "a calculated one from the Open Quantum Materials Database", "space_group": "Pmm2", "cell": {"a": 4.568, "b": 5.508, "c": 4.879}, "sites": [["Ta", "1a", 0, 0, 0], ["Nb", "1d", 0.5, 0.5, 0.3159], ["Pd", "1b", 0, 0.5, 0.9968], ["Pd", "1c", 0.5, 0, 0.3181], ["Pd", "2g", 0, 0.2495, 0.494], ["Pd", "2h", 0.5, 0.2497, 0.8216]]}}, "notes_on_the_results": {"notes": ["No lower state came from starting with parallel or opposed spins."]}, "run_times": {"relaxation_and_ground_state": ["The learned potential PET-MAD, first guess at the structure, which DFT may not use (8 atoms): 11 s on 4 vCPUs (AMD EPYC).", "r²SCAN single point, 6 runs (8 atoms): from 11 s (256 k-points, light settings) to 28 s (756 k-points) on 4 vCPUs (AMD EPYC), summing to 2.0 min.", "r²SCAN single point, 5 runs (16 atoms, 128 k-points, spin-polarised, light settings): 15 to 18 s each on 16 vCPUs (AMD EPYC), summing to 79 s.", "r²SCAN relaxation (8 atoms, 300 k-points, 5 steps): 11 s on 16 vCPUs (AMD EPYC).", "r²SCAN single point with band energies (8 atoms, 360 k-points, bands at 308 k-points): 17 s on 16 vCPUs (AMD EPYC).", "r²SCAN single point with density of states (8 atoms, 192 k-points, 1,536-point k-mesh for the density of states): 14 s on 16 vCPUs (AMD EPYC).", "r²SCAN+SOC single point with density of states (8 atoms, 192 k-points, 1,536-point k-mesh for the density of states): 38 s on 16 vCPUs (AMD EPYC).", "Together these used 51 vCPU-minutes."]}}